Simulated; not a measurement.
{"formula": "YScPd14", "space_group": "P4/mmm", "property": "Bader charges", "method": {"name": "r²SCAN, with Bader's analysis of the density", "program": "our DFT code", "known_error": "In our tests on over 100 crystals, our DFT code's and VASP's mean charges of an element differed by 0.01 e in the median, and by about 0.3 e at most, in perchlorates, where our DFT code's match a calculation with all the electrons."}, "notes": ["Sites are numbered by element in the order of the structure's list, and are given only where an element's atoms differ by 0.05 e or more.", "A Bader charge is not an oxidation state: in a salt it's usually smaller, and in an alloy it also counts how the atoms share the space.", "Our own script averages the atoms' charges, and gives any maximum of the density on a bond between two like atoms of a non-metal or metalloid to those atoms.", "Electrons between the atoms, as in an electride, count as an atom's unless the density has a maximum there."], "structure": {"cell": {"a": 5.621, "c": 7.948}, "sites": [["Y", "1a", 0, 0, 0], ["Sc", "1c", 0.5, 0.5, 0], ["Pd", "1b", 0, 0, 0.5], ["Pd", "1d", 0.5, 0.5, 0.5], ["Pd", "2e", 0, 0.5, 0.5], ["Pd", "2f", 0, 0.5, 0], ["Pd", "8r", 0.253, 0.253, 0.2545]], "relaxed_in": "r²SCAN", "starting_structure": "a calculated one from the Alexandria database"}, "values": {"mean_charges_e": {"Y": 1.72, "Sc": 1.68, "Pd": -0.24}, "charges_of_unlike_sites_e": {"Pd1": -0.03, "Pd2": -0.01, "Pd3": -0.05, "Pd4": -0.49, "Pd5": -0.28}, "mean_basin_volumes_Å3": {"Y": 12.6, "Sc": 9.9, "Pd": 16.3}}, "ground_state": {"method": "r²SCAN", "program": "our DFT code", "energy_above_hull_meV_per_atom": 28, "magnetic_order": "none"}, "run_times": {"this_property": ["Our DFT code, r²SCAN single point with Bader charges (16 atoms, 864 k-points): 39 s on 16 vCPUs (Intel Xeon)."]}}